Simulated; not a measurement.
{"formula": "Mn2Rh9Zn", "space_group": "P4/mmm", "property": "relaxed structure and formation energy", "method": {"name": "r²SCAN", "program": "dft", "known_error": "On magnetic metals in our tests, it missed measured formation enthalpies by 0.08 eV per atom and volumes by 2% on average. Its competing phases and elements may have used any of our builds. Put on one zero, their energies agreed within 0.13 meV per atom in nine of ten, but about one magnetic run in fifty ended in another state."}, "notes": ["A learned potential took the relaxation's first steps, and DFT finished it. No distortion of lower symmetry was looked for, except any that an order of spins or orbitals brings, so the crystal may be unstable against one.", "The hull is built from a list of measured and predicted phases of these elements, in the same method. Most of those were relaxed by a learned potential and then loosely by DFT, which in a few left the potential's cell as it was.", "In our tests the cohesive energies of 22 transition metals missed by 0.4 eV per atom on average, and a compound carries its elements' errors in proportion.", "The states at the Fermi level are averaged over about 0.1 eV.", "A label such as Rh1 counts that element's sites, in the structure's order.", "The formation energy is relative to antiferromagnetic δ-Mn (lower in r²SCAN than its usual form), fcc Rh and hcp Zn.", "Our list of phases has no other structure of this formula, so none was compared.", "r²SCAN can give a metal moments that are too large, or that the real one lacks, and can choose the wrong order."], "caution": "Some of these results are doubtful; see the notes after them.", "structure": {"cell": {"a": 3.803, "c": 11.355}, "sites": [["Mn", "2g", 0, 0, 0.3321], ["Rh", "1c", 0.5, 0.5, 0], ["Rh", "2e", 0, 0.5, 0.5], ["Rh", "2h", 0.5, 0.5, 0.3339], ["Rh", "4i", 0, 0.5, 0.1675], ["Zn", "1a", 0, 0, 0]], "relaxed_in": "r²SCAN", "before_relaxation": {"source": "a calculated one from the Alexandria database", "space_group": "P4/mmm", "cell": {"a": 3.815, "c": 11.47}, "sites": [["Mn", "2g", 0, 0, 0.3329], ["Rh", "1c", 0.5, 0.5, 0], ["Rh", "2e", 0, 0.5, 0.5], ["Rh", "2h", 0.5, 0.5, 0.3352], ["Rh", "4i", 0, 0.5, 0.1708], ["Zn", "1a", 0, 0, 0]]}}, "values": {"formation_energy_eV_per_atom": -0.192, "energy_above_hull_meV_per_atom": 48, "cohesive_energy_eV_per_atom": 4.93, "band_gap_eV": 0.0, "states_at_fermi_level_per_eV_per_atom": 1.04, "unenhanced_sommerfeld_coefficient_mJ_per_K2_per_mol_of_atoms": 2.44, "density_g_per_cm3": 11.14, "volume_Å3_per_atom": 13.68, "magnetic_order": "antiferromagnetic", "kind_of_order_is_decided_in_this_method": true, "net_moment_μB_per_formula_unit": 0.0, "dimensions_of_bonding": 3, "is_polar": false, "nearest_neighbours_Å": {"Mn–Rh": 2.67, "Rh–Rh": 2.68, "Rh–Zn": 2.69}, "neighbours": {"Mn": "12 Rh (4 at 2.67 and 8 at 2.69 Å) [cuboctahedron]", "Rh1": "4 Zn at 2.69 Å and 8 Rh at 2.69 Å [cuboctahedron]", "Rh2": "8 Rh (4 at 2.68 and 4 at 2.69 Å) and 4 Mn at 2.69 Å [cuboctahedron]", "Rh3": "8 Rh at 2.68 Å and 4 Mn at 2.69 Å [cuboctahedron]", "Rh4": "2 Mn at 2.67 Å, 8 Rh (2 at 2.68 and 6 at 2.69 Å) and 2 Zn at 2.69 Å [cuboctahedron]", "Zn": "12 Rh at 2.69 Å [cuboctahedron]"}, "shortest_distances_of_other_pairs_Å": {"Mn–Zn": 3.77, "Mn–Mn": 3.8, "Zn–Zn": 3.8}, "lowest_mixture_of_other_formulas": [{"formula": "MnRh7", "space_group": "Fm-3m", "share_of_atoms": 0.667, "formation_energy_eV_per_atom": -0.129, "structure_is_by_analogy": true}, {"formula": "MnRh2Zn", "space_group": "Fm-3m", "share_of_atoms": 0.333, "formation_energy_eV_per_atom": -0.461, "structure_is_from": "the Materials Project"}], "energy_above_that_mixture_meV_per_atom": 48}, "notes_on_the_results": {"notes": ["In its magnetic order, a distortion strains the crystal by up to 0.2%, which is averaged out in the structure that is given."]}, "run_times": {"relaxation_and_ground_state": ["The learned potential PET-OMat, first guess at the structure, which DFT may not use (12 atoms): 14 s on 4 vCPUs (AMD EPYC).", "r²SCAN single point, 3 runs (12 atoms, spin-polarised): from 14 s (64 k-points) to 53 s (256 k-points, light settings) on 4 vCPUs (Intel Xeon), summing to 1.7 min.", "r²SCAN single point, 16 runs (spin-polarised): from 12 s to 36 s (both of those: 24 atoms, 128 k-points, light settings) on 16 vCPUs, summing to 6.1 min.", "r²SCAN relaxation, 5 runs (spin-polarised): from 13 s (12 atoms, 256 k-points, 4 steps) to 54 s (24 atoms, 120 k-points, 5 steps) on 16 vCPUs, summing to 2.2 min.", "r²SCAN single point with band energies (24 atoms, 300 k-points, bands at 120 k-points, spin-polarised): 65 s on 16 vCPUs (AMD EPYC).", "Together these used 2.6 vCPU-hours."]}}